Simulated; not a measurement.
{"formula": "TaRuPd2", "space_group": "P4/mmm", "property": "plasma frequency and Fermi velocity", "method": {"name": "r²SCAN", "program": "The DFT code and BoltzTraP2 26.3.1", "known_error": "In our tests on 28 metals, its plasma frequencies missed the measured ones by 13% in the median and were mostly too high, most of all in the magnets Fe and FeSn, at 1.7 and 2.6 times the measured."}, "notes": ["BoltzTraP2 interpolated the bands from 294 irreducible k-points. The sums over the Fermi surface are at 300 K, without spin–orbit coupling. The plasma frequency is Drude's, unscreened. All electrons are taken to have one mean free path λ, which isn't calculated. Correlations that make electrons heavier are left out."], "values": {"plasma_frequency_eV": 4.53, "rms_fermi_velocity_1e5_m_per_s": 3.8, "resistivity_times_mean_free_path_1e-16_ohm_m2": 10.9, "lowest_plasma_frequency_eV": 3.9, "highest_plasma_frequency_eV": 5.57, "resistivity_times_mean_free_path_along_best_axis_1e-16_ohm_m2": 6.54, "resistivity_times_mean_free_path_along_worst_axis_1e-16_ohm_m2": 16.3}, "structure": {"cell": {"a": 3.828, "c": 4.065}, "sites": [["Ta", "1a", 0, 0, 0], ["Ru", "1c", 0.5, 0.5, 0], ["Pd", "2e", 0, 0.5, 0.5]], "relaxed_in": "r²SCAN", "starting_structure": "a calculated one, made by putting other elements into a structure from the Materials Project or the Crystallography Open Database and relaxing it with the learned potential PET-OMat"}, "ground_state": {"method": "r²SCAN", "program": "dft", "energy_above_hull_meV_per_atom": 57, "magnetic_order": "none"}, "notes_on_the_results": {"notes": ["The plasma frequency is 3.90 eV in the ab plane and 5.57 along c, with a root mean square of 4.53. On their own k-mesh, these sums have 0.81 states per eV and atom at the Fermi level.", "The resistivity times λ is 16.3 × 10⁻¹⁶ Ω m² in the ab plane and 6.54 along c, with a harmonic mean of 10.9."]}, "run_times": {"this_property": ["r²SCAN single point with band energies, 3 runs (4 atoms, 700 k-points): from 8 s (bands at 128 k-points) to 11 s (bands at 320 k-points) on 4 vCPUs, summing to 28 s.", "BoltzTraP2, band interpolation and Boltzmann transport, 2 runs (4 atoms, 6 bands): 10 s (128 irreducible k-points) and 11 s (294 irreducible k-points) on 4 vCPUs (AMD EPYC).", "Together these used 3.3 vCPU-minutes."]}}